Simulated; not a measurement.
{"formula": "Co2N", "space_group": "Pnnm", "property": "dilute substitutional solute", "of": {"solute": "O", "on_the_site_of": "N"}, "method": {"name": "r²SCAN supercell, relaxed in a fixed cell and corrected for its strain", "program": "dft", "known_error": "In pure non-magnetic metals, plain r²SCAN missed 22 measured heats of solution by 0.13 eV on average and up to 0.5, 32 changes of volume by 0.6 Å³ and up to 3.8, with transition metals' the worst, and 18 bindings with a vacancy by 0.07 eV and up to 0.2, and all three heats at saturation were 0.3 to 0.7 eV too high; no compound was checked; no magnet was checked in this functional."}, "notes": ["One atom of O took the place of one of N in an antiferromagnetic supercell of 96 atoms that repeats every 10.3 Å, and the atoms were relaxed in the fixed cell.", "The remaining notes are on the crystal's structure and ground state.", "r²SCAN can give a metal moments that are too large, or that the real one lacks, and can choose the wrong order.", "r²SCAN puts the magnetic metals Cr, Fe and Co too low in energy beside many of their compounds, so this crystal's energy above the hull may be too high."], "caution": "The crystal's structure or ground state is in some doubt; see the notes after the results.", "structure": {"cell": {"a": 4.297, "b": 4.575, "c": 2.796}, "sites": [["Co", "4g", 0.2603, 0.3274, 0], ["N", "2a", 0, 0, 0]], "relaxed_in": "r²SCAN", "starting_structure": "a measured one from the Crystallography Open Database"}, "values": {"replaces": "N", "heat_of_solution_from_its_element_eV": -1.01, "chemical_potential_of_the_replaced_atom_for_that_heat_from_its_element_eV": 0.0, "heat_of_solution_at_saturation_eV": 1.37, "change_of_volume_Å3_per_solute_atom": 5.7}, "ground_state": {"method": "r²SCAN", "program": "dft", "energy_above_hull_meV_per_atom": 197, "magnetic_order": "antiferromagnetic"}, "notes_on_the_results": {"notes": ["Its heat of solution on N is −1.01 eV, counted from O₂ molecules, so dissolving it gives off heat. By these energies the host lies above a mixture of other phases, and so can't grow in equilibrium. The conditions that those would set stand in for its growth, with a chemical potential, counted from the element at 0 K, of 0.00 eV for N. Those conditions are richer in its gas than 1 bar at 1000 K, so that limit isn't kept here. At saturation the heat on N is 1.37 eV, with chemical potentials, counted from the elements at 0 K, of −2.39 eV for O and 0.00 eV for N, in equilibrium with elemental Co and solid Co₃O₄ from the Materials Project. The higher the heat at saturation, the less dissolves there. The other elements' sites weren't calculated, and may be cheaper. The host lies 192 meV per atom above its competing phases of other formulas, and is taken as level with them for the chemical potentials, which is a convention: setting them by the host and some of those phases could move a heat by many times that much. Such a host may gain by merely losing an atom of N, so this heat doesn't show that the O is bound in the empty site.", "Relaxing moves the nearest atoms: 6 Co by 0.12 Å outwards on average. The O ends 0.03 Å off the site, and as nearest neighbours has 6 Co at 1.95 to 2.07 Å. By the cell's stress and the host's bulk modulus, each atom of O would swell the crystal by 5.7 Å³, or 62% of a mean atom's volume. For the fixed cell's strain, 0.01 eV has been taken off its energy there. For a large misfit, larger cells changed the heats by up to 0.2 eV in our three tests, and may change them by more. The O has next to no moment.", "No site between the atoms was calculated. The cell was relaxed again after the O had been pushed 0.3 Å off its place, so that no symmetry could hold it. That gained no more than 0.02 eV. A lower form may still have been missed. Zero-point motion and the entropy of vibrations are left out.", "The remaining notes are on the crystal's structure and ground state.", "In its magnetic order, a distortion shifts atoms by up to 0.01 Å, which is averaged out in the structure that is given."]}, "run_times": {"this_property": ["Choice of a supercell: 3 s on 16 vCPUs (AMD EPYC).", "r²SCAN single point, 3 runs (12 atoms, 1,536 k-points, spin-polarised): 24 to 26 s each on 16 vCPUs (AMD EPYC), summing to 76 s.", "r²SCAN single point (96 atoms, 192 k-points, spin-polarised): 14 min on 32 vCPUs (AMD EPYC).", "r²SCAN relaxation in a fixed cell, 3 runs (96 atoms, 3×3×3 k-mesh, spin-polarised): from 7.0 min (5 steps) to 8.7 min (6 steps) on 16 vCPUs (AMD EPYC), summing to 24 min.", "Together these used 14 vCPU-hours.", "Its runs, timed or not, include those on the perfect crystal, but not any shared ones behind its elements' energies and its competing phases."]}}